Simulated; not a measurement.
{"material": "amorphous SiO₂/largely crystalline HfO₂ with an oxide layer of 75% Ba and 25% W", "family": "dipole layers between amorphous silica and largely crystalline hafnia", "design": {"dopant": "W", "codopant": "Ba", "share": 75}, "added_cations_1e14_per_cm2": {"Ba": 5.44, "W": 1.81}, "method": "Learned potentials made this structure. NEP89 quenched the two films, and PET-MAD relaxed them, and then, with every mass set to 25 u, melted the middle of the stack at 5000 K, held it at 3200 K for 4.5 ps, cooled it to 1400 K in 9 ps and then to 100 K, and relaxed it. r²SCAN at 500 eV (PAW, Γ point, dipole correction) then relaxed it for up to 12 steps, towards 0.12 eV/Å. Atoms tagged 0 stayed where the potentials put them, and those tagged 2 moved as one body. The undoped stacks' and crystalline oxides' values were calculated beforehand in the DFT code, with the same PAW files. A threshold shift is the vacuum step of a blank, which is the same stack with a layer of HfO₂, less this stack's.", "check_against_measurements": "This method missed its check: for six elements, differences between mean shifts were 0.32 V off, where 0.25 was allowed and predicting no change gives 0.44. That supports a large change's direction, and not its size. The other quantities are unchecked. No measured shift was compared for Ba. No measured shift was compared for W.", "limits": "There is no silicon channel, gate metal or fixed charge, and the layer was put at the interface by hand. The potentials have no explicit long-range electrostatics. PET-MAD's energies favour large dipoles more than r²SCAN's do, so it probably exaggerates differences between layers. The slab's free faces can set its gap. The melt's height is fixed by an assumed volume for each oxide, which the added thickness mostly repeats.", "note": "This is one small glass. Its step scatters from glass to glass by 0.6 to 1.2 V, depending on the layer, so only the mean of many is a prediction. A state's shares are as the DFT code divides it among the atoms, and another division would give other shares.", "zero_of_the_shifts": "The blank only adds HfO₂ to HfO₂, which should shift nothing, yet its vacuum step lies 0.26 ± 0.05 V from that of the stack with no layer, for an unknown cause. So the zero of these shifts is unsure by about that much, and those from the blank were mostly more negative than the measured ones.", "threshold_shift_of_all_cells_V": {"mean": -1.109, "standard_error": 0.077, "cells": 126, "mean_from_the_stack_with_no_layer": -0.844}, "r2SCAN": {"vacuum_step_hafnia_less_silica_eV": 0.17, "slab_gap_eV": 3.124, "highest_filled_state_shares": {"O": 0.95, "Si": 0.03, "Hf": 0.0, "Ba": 0.02, "W": 0.0}, "lowest_empty_state_shares": {"O": 0.39, "Si": 0.0, "Hf": 0.02, "Ba": 0.03, "W": 0.56}, "threshold_shift_V": -0.937, "largest_force_left_eV_per_angstrom": 0.369, "dopants": {"Ba": {"effective_coordination_number": 5.15, "oxygen_bond_angstrom": 2.667, "share_of_its_oxygens_on_Si": 0.4, "share_of_its_oxygens_on_Hf": 0.44}, "W": {"effective_coordination_number": 5.06, "oxygen_bond_angstrom": 1.877, "share_of_its_oxygens_on_Si": 0.0, "share_of_its_oxygens_on_Hf": 0.6}}, "Si_O_Si_bridges": 45, "oxygens_on_one_Si": 6, "O_O_bonds": 0}, "structure_from_the_learned_potentials": {"cell_angstrom": [10.5, 10.5, 30.0], "elements": "O Si Si O O Si Si O O Si O O O O O O Si Si O O O O O Si O O O O O Si O O Si Si Si O O O O O Si O Si O O Si O Si O O O O O O Si Si Si O Si O Si O O O O O Si Si Si O O O O O Hf O O O O O Hf O Hf O Hf O O O O Hf O O O O O Hf O Hf Hf O Hf O O Hf Hf O O O O Hf O O Hf O O Hf Hf O Hf Hf O Hf Hf O O O Hf O O O O Hf O Hf O O Hf Hf O O O O O O O O O O O O O Ba O O O Ba O O Ba Ba Ba Ba W W", "tags": "10001001011011011111001100001111101001110010110010011001110010110010011122221221212122121122222112222121121211221221121211111121211221122211111111111111111111111111", "positions_angstrom": [[1.358, 3.683, 10.794], [0.858, 0.258, 6.58], [0.683, 7.931, 6.232], [0.767, 7.976, 7.862], [6.7, 0.191, 13.735], [5.648, 7.048, 6.486], [1.409, 3.101, 6.645], [2.273, 0.027, 12.656], [6.904, 7.275, 5.434], [5.04, 2.441, 10.624], [5.507, 3.217, 15.132], [8.52, 2.298, 8.107], [5.873, 3.566, 11.469], [4.254, 1.582, 11.78], [2.857, 6.079, 7.952], [2.076, 6.194, 15.363], [1.62, 9.564, 13.923], [7.263, 3.952, 10.748], [8.483, 7.864, 10.56], [2.084, 1.254, 10.362], [10.346, 3.455, 6.386], [1.143, 9.414, 5.698], [0.221, 10.298, 14.23], [8.878, 9.435, 10.632], [4.306, 6.373, 5.83], [8.108, 4.556, 6.886], [7.948, 8.412, 7.519], [8.141, 2.042, 5.634], [8.494, 9.854, 12.13], [7.787, 1.667, 9.438], [10.44, 5.986, 10.816], [2.217, 8.395, 9.592], [5.21, 8.734, 10.584], [8.178, 8.204, 5.898], [7.154, 9.302, 13.086], [1.36, 10.481, 8.102], [1.685, 6.778, 5.704], [3.836, 3.06, 9.713], [6.283, 9.308, 9.5], [4.016, 9.813, 10.73], [8.206, 0.493, 6.188], [6.148, 6.028, 7.634], [1.337, 5.277, 11.276], [6.993, 0.261, 7.282], [1.51, 8.011, 13.438], [3.111, 0.459, 11.362], [1.627, 2.932, 8.232], [8.802, 3.104, 6.711], [8.408, 0.191, 9.679], [5.395, 8.51, 7.216], [6.852, 3.969, 9.137], [8.281, 2.646, 10.73], [4.556, 7.396, 9.898], [9.749, 0.4, 6.702], [2.838, 5.842, 6.358], [2.222, 2.773, 9.728], [8.915, 6.315, 10.465], [7.944, 5.287, 11.32], [6.639, 9.308, 7.951], [1.596, 1.596, 6.012], [1.152, 6.492, 14.064], [2.412, 4.269, 6.072], [6.03, 8.667, 11.98], [6.144, 1.603, 9.73], [9.667, 7.594, 5.708], [8.064, 9.692, 5.193], [3.033, 6.996, 9.378], [0.899, 9.18, 8.953], [7.376, 5.182, 8.203], [8.584, 5.945, 8.931], [10.45, 9.454, 10.207], [2.554, 5.93, 10.478], [4.637, 6.552, 22.996], [4.307, 8.301, 24.807], [3.158, 10.052, 24.381], [7.116, 4.802, 24.76], [9.964, 8.304, 17.286], [9.56, 8.304, 24.804], [7.159, 10.055, 22.801], [8.831, 3.039, 19.043], [0.495, 1.302, 23.274], [3.312, 8.294, 20.992], [5.752, 4.801, 23.282], [8.819, 6.493, 19.104], [3.162, 3.051, 24.378], [1.864, 4.807, 24.757], [0.866, 6.484, 19.079], [7.164, 6.546, 22.799], [6.11, 3.074, 19.082], [7.438, 10.084, 20.647], [4.635, 3.052, 22.988], [4.633, 10.054, 22.996], [9.886, 6.555, 22.991], [1.862, 1.302, 24.747], [9.559, 4.807, 24.807], [2.15, 10.015, 20.652], [3.561, 9.918, 19.018], [8.415, 6.552, 24.384], [5.75, 1.304, 23.286], [9.557, 1.298, 24.802], [8.413, 3.053, 24.389], [6.037, 9.994, 19.181], [1.909, 3.056, 22.794], [2.212, 3.056, 20.69], [4.768, 4.875, 19.474], [7.165, 3.052, 22.803], [3.287, 4.872, 20.892], [9.885, 3.056, 22.999], [0.785, 1.286, 21.12], [10.057, 1.274, 19.446], [9.879, 10.052, 22.986], [7.118, 8.302, 24.753], [10.019, 4.824, 19.46], [1.909, 10.049, 22.794], [1.914, 6.551, 22.794], [7.422, 3.038, 20.651], [7.46, 6.542, 20.668], [4.304, 1.306, 24.807], [4.791, 8.301, 19.618], [3.161, 6.551, 24.382], [0.878, 3.104, 19.21], [4.739, 1.247, 19.362], [2.125, 6.575, 20.662], [3.291, 1.24, 20.814], [0.76, 4.844, 21.137], [0.832, 10.042, 19.138], [0.5, 4.806, 23.28], [3.553, 6.653, 19.022], [1.866, 8.304, 24.751], [10.074, 4.489, 17.266], [0.76, 8.273, 21.069], [8.413, 10.051, 24.383], [7.115, 1.306, 24.762], [9.935, 8.314, 19.276], [6.049, 6.617, 19.218], [4.306, 4.798, 24.802], [0.499, 8.305, 23.276], [5.747, 8.303, 23.282], [8.547, 4.759, 20.908], [6.002, 1.333, 21.061], [6.021, 4.77, 21.11], [8.495, 8.321, 20.814], [7.505, 4.27, 16.87], [6.023, 8.316, 21.194], [10.11, 6.332, 14.328], [10.11, 1.601, 17.307], [3.592, 3.097, 19.17], [8.807, 10.131, 19.067], [7.576, 8.287, 14.221], [1.562, 5.376, 12.852], [9.403, 2.906, 15.04], [8.71, 10.11, 16.01], [7.47, 1.877, 16.816], [4.864, 1.675, 17.24], [2.698, 9.714, 15.098], [8.429, 6.548, 15.976], [4.836, 4.58, 17.36], [8.564, 1.332, 20.903], [2.192, 4.195, 16.891], [4.558, 0.87, 14.566], [2.05, 8.243, 17.047], [10.037, 1.683, 12.786], [9.052, 3.007, 16.772], [5.916, 3.177, 16.83]]}, "structure_after_r2SCAN": {"cell_angstrom": [10.5, 10.5, 30.0], "elements": "O Si Si O O Si Si O O Si O O O O O O Si Si O O O O O Si O O O O O Si O O Si Si Si O O O O O Si O Si O O Si O Si O O O O O O Si Si Si O Si O Si O O O O O Si Si Si O O O O O Hf O O O O O Hf O Hf O Hf O O O O Hf O O O O O Hf O Hf Hf O Hf O O Hf Hf O O O O Hf O O Hf O O Hf Hf O Hf Hf O Hf Hf O O O Hf O O O O Hf O Hf O O Hf Hf O O O O O O O O O O O O O Ba O O O Ba O O Ba Ba Ba Ba W W", "tags": "10001001011011011111001100001111101001110010110010011001110010110010011122221221212122121122222112222121121211221221121211111121211221122211111111111111111111111111", "positions_angstrom": [[1.341, 3.732, 10.75], [0.858, 0.258, 6.58], [0.683, 7.931, 6.232], [0.767, 7.976, 7.862], [6.839, 0.595, 13.399], [5.648, 7.048, 6.486], [1.409, 3.101, 6.645], [2.341, -0.081, 12.615], [6.904, 7.275, 5.434], [5.03, 2.443, 10.655], [5.053, 3.334, 14.983], [8.52, 2.298, 8.107], [5.87, 3.584, 11.473], [4.246, 1.576, 11.8], [2.857, 6.079, 7.952], [1.327, 6.136, 15.37], [1.54, 9.656, 13.903], [7.246, 3.987, 10.744], [8.445, 7.877, 10.477], [2.055, 1.289, 10.373], [10.346, 3.455, 6.386], [1.143, 9.414, 5.698], [0.161, 10.446, 14.158], [8.882, 9.426, 10.621], [4.306, 6.373, 5.83], [8.108, 4.556, 6.886], [7.948, 8.412, 7.519], [8.141, 2.042, 5.634], [8.511, 9.737, 12.14], [7.779, 1.692, 9.448], [10.454, 6.033, 10.7], [2.2, 8.383, 9.599], [5.159, 8.829, 10.542], [8.178, 8.204, 5.898], [7.068, 9.549, 13.013], [1.36, 10.481, 8.102], [1.685, 6.778, 5.704], [3.833, 3.068, 9.733], [6.299, 9.326, 9.491], [3.979, 9.924, 10.532], [8.206, 0.493, 6.188], [6.148, 6.028, 7.634], [1.311, 5.306, 11.239], [6.993, 0.261, 7.282], [1.37, 8.077, 13.514], [3.091, 0.482, 11.341], [1.627, 2.932, 8.232], [8.802, 3.104, 6.711], [8.404, 0.224, 9.726], [5.395, 8.51, 7.216], [6.852, 3.969, 9.137], [8.279, 2.696, 10.705], [4.549, 7.448, 9.898], [9.749, 0.4, 6.702], [2.838, 5.842, 6.358], [2.212, 2.792, 9.738], [8.912, 6.34, 10.444], [7.926, 5.328, 11.3], [6.639, 9.308, 7.951], [1.596, 1.596, 6.012], [0.77, 6.562, 13.91], [2.412, 4.269, 6.072], [5.922, 8.87, 11.972], [6.142, 1.618, 9.746], [9.667, 7.594, 5.708], [8.064, 9.692, 5.193], [3.035, 6.999, 9.389], [0.899, 9.18, 8.953], [7.376, 5.182, 8.203], [8.578, 5.945, 8.914], [10.444, 9.443, 10.194], [2.579, 5.94, 10.497], [4.211, 6.788, 22.843], [3.881, 8.537, 24.654], [2.732, 10.288, 24.228], [6.69, 5.038, 24.608], [9.613, 8.436, 17.15], [9.134, 8.541, 24.651], [6.732, 10.291, 22.649], [8.361, 3.264, 18.876], [0.069, 1.538, 23.122], [2.885, 8.534, 20.859], [5.325, 5.037, 23.13], [8.374, 6.726, 18.967], [2.735, 3.287, 24.226], [1.438, 5.043, 24.604], [0.417, 6.725, 18.976], [6.738, 6.782, 22.647], [5.654, 3.333, 18.898], [7.008, 10.313, 20.486], [4.208, 3.288, 22.835], [4.207, 10.291, 22.844], [9.46, 6.791, 22.838], [1.436, 1.538, 24.594], [9.133, 5.043, 24.655], [1.719, 10.256, 20.505], [3.126, 10.166, 18.891], [7.988, 6.788, 24.231], [5.323, 1.54, 23.133], [9.131, 1.534, 24.65], [7.987, 3.289, 24.236], [5.608, 10.225, 19.019], [1.483, 3.292, 22.642], [1.772, 3.291, 20.552], [4.31, 5.113, 19.311], [6.739, 3.288, 22.65], [2.866, 5.101, 20.742], [9.459, 3.292, 22.846], [0.358, 1.523, 20.971], [9.63, 1.5, 19.319], [9.453, 10.288, 22.833], [6.692, 8.538, 24.6], [9.581, 5.07, 19.328], [1.483, 10.285, 22.641], [1.487, 6.788, 22.642], [6.965, 3.275, 20.492], [7.012, 6.771, 20.512], [3.878, 1.542, 24.654], [4.352, 8.544, 19.486], [2.735, 6.787, 24.229], [0.422, 3.323, 19.074], [4.291, 1.469, 19.224], [1.704, 6.806, 20.532], [2.86, 1.482, 20.681], [0.34, 5.069, 20.986], [0.39, 10.291, 18.993], [0.074, 5.042, 23.127], [3.11, 6.895, 18.895], [1.44, 8.54, 24.598], [9.609, 4.735, 17.169], [0.333, 8.516, 20.914], [7.986, 10.287, 24.23], [6.689, 1.542, 24.609], [9.522, 8.522, 19.164], [5.597, 6.849, 19.066], [3.88, 5.034, 24.649], [0.073, 8.542, 23.123], [5.321, 8.539, 23.13], [8.111, 4.981, 20.759], [5.574, 1.577, 20.89], [5.584, 4.999, 20.939], [8.068, 8.555, 20.663], [7.014, 4.515, 16.707], [5.603, 8.554, 21.035], [9.692, 6.537, 13.713], [9.717, 1.877, 17.172], [3.124, 3.32, 19.011], [8.377, 10.348, 18.883], [7.185, 8.68, 14.333], [1.436, 5.452, 12.818], [8.973, 3.242, 14.981], [8.515, 10.308, 16.061], [7.02, 2.091, 16.66], [4.406, 1.886, 17.107], [2.584, 9.81, 15.114], [8.248, 6.664, 15.681], [4.306, 4.786, 17.166], [8.132, 1.562, 20.741], [1.679, 3.974, 16.729], [4.605, 0.757, 14.647], [1.683, 8.191, 16.908], [9.404, 1.72, 12.964], [8.558, 3.253, 16.708], [5.433, 3.419, 16.689]]}, "run_times": ["melt and quench of 2 cells with the learned potential PET-MAD, 64 runs (164 atoms): 1,806 to 5,911 s each on 4 vCPUs (AMD EPYC, Intel Xeon).", "r²SCAN relaxation, 127 runs (164 atoms): 127 to 850 s each on 16 vCPUs (AMD EPYC, Intel Xeon).", "HSE06 single point, 4 runs (164 atoms): 457 to 719 s each on 16 vCPUs (AMD EPYC)."]}